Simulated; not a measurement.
{"formula": "Ti8Al4CN3", "space_group": "P-3m1", "property": "surface energy and work function", "of": {"face": "(0 0 0 1)", "terminations": ["Ti, with C at 1.17 Å beneath it as cut", "Al, with Ti at 2.24 Å, N at 3.39 Å, Ti at 4.56 Å, Al at 6.79 Å, Ti at 9.02 Å, N at 10.18 Å, Ti at 11.33 Å, Al at 13.56 Å and Ti at 15.80 Å beneath it as cut"]}, "method": {"name": "r²SCAN on a slab", "program": "dft", "known_error": "In our r²SCAN tests, work functions were 0.2 eV too low on average and up to 0.7 (37 faces of 16 crystals), and five elements' mean surface energies within 21% of measurement; compounds' are untested."}, "notes": ["The surface stress is rough: in our test on one face of a metal, it went from 0.8 to 1.9 N/m with the mesh and the thickness.", "The cut breaks 38.6 Ti–Al (2.87 Å) bonds per nm², for the two new faces together.", "The slab's two sides differ, so its energy and stress are their means, and any pair of numbers is in the order of the terminations.", "The slab is bare and stoichiometric. A learned potential (PET-OMat) chose its cut and starting positions, from which r²SCAN relaxed it, with its middle held. A reconstruction may have been missed, and no other thickness was tried."], "values": {"mean_surface_energy_J_per_m2": 2.28, "work_function_eV": [4.71, 4.0], "mean_tensile_surface_stress_averaged_over_directions_N_per_m": 2.5, "outer_atoms_move_out_from_slab_middle_A": [{"Ti": -0.01}, {"Al": -0.01}]}, "structure": {"cell": {"a": 2.997, "c": 27.257}, "sites": [["Ti", "2d", "1/3", "2/3", 0.0428], ["Ti", "2d", "1/3", "2/3", 0.2089], ["Ti", "2d", "1/3", "2/3", 0.5425], ["Ti", "2d", "1/3", "2/3", 0.7062], ["Al", "2d", "1/3", "2/3", 0.3758], ["Al", "2d", "1/3", "2/3", 0.8734], ["C", "1a", 0, 0, 0], ["N", "1b", 0, 0, 0.5], ["N", "2c", 0, 0, 0.2512]], "relaxed_in": "r²SCAN", "starting_structure": "a calculated one from the Materials Project", "slab": {"atoms": 16, "thickness_A": 27.3, "surface_cell": {"a": 3.0, "b": 3.0, "gamma": 120.0}}}, "ground_state": {"method": "r²SCAN", "program": "dft", "energy_above_hull_meV_per_atom": 3, "magnetic_order": "none"}, "run_times": {"this_property": ["The learned potential PET-OMat, first guess at the structure, which DFT may not use (16 atoms): 7 s on 4 vCPUs (Intel Xeon).", "The learned potential PET-OMat, screening and relaxations of candidate slabs, 3 runs (at most 112 atoms): from 67 s (1 face) to 4.6 min (16 faces) on 16 vCPUs (AMD EPYC), summing to 6.9 min.", "r²SCAN relaxation in a fixed cell, 3 runs (cell with vacuum): from 15 s (16 atoms, 169 k-points, 4 steps) to 2.0 min (64 atoms, 26 k-points, 5 steps) on 16 vCPUs, summing to 3.7 min.", "r²SCAN single point, 6 runs: from 13 s (16 atoms, 1,083 k-points) to 3.3 min (64 atoms, 38 k-points, cell with vacuum) on 16 vCPUs (Intel Xeon), summing to 9.6 min.", "Together these used 5.4 vCPU-hours.", "These runs were for 3 cuts of its faces together."]}}